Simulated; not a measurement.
{"formula": "LiV2O4", "space_group": "R-3m", "property": "optical response and colour of a metal", "method": {"name": "r²SCAN+U (U = 1 eV on V)", "program": "dft", "known_error": "In our tests on 21 metals, its reflectance near 633 nm missed the measured one by 4 percentage points in the median, but by 19 to 28 in copper, TiN and AuAl₂, and in an earlier test by 38 in VN."}, "notes": ["The spectrum is that of independent particles, without local fields or spin–orbit coupling. The free electrons' damping isn't calculated, but taken as 0.1 eV. The transitions between bands are smeared by 0.1 eV, and their lifetimes, which would smooth peaks and dips, are left out.", "A reflectance is a flat surface's at normal incidence, and the colour is that of its mirror reflection in daylight. They and ε are means over polarisations. The film is free-standing and has that mean ε, and the sunlight is AM1.5G. The sphere is far smaller than the wavelength, and a value for a range is a mean over photon energy. The dip is the lowest clear local minimum from 390 to 750 nm, and its place is only rough.", "These are the figures of the magnetic order that is given, and can change much with that order. The plasma energy and colour can be far off if the moments are false.", "The remaining notes are on the crystal's structure and ground state.", "r²SCAN+U can choose the wrong magnetic order, or give one to a crystal that really has none.", "With a U, an order of the d orbitals can distort a crystal far more than it really does."], "caution": "Some of these results are doubtful; see the notes after them.", "structure": {"cell": {"a": 5.849, "c": 14.155}, "sites": [["Li", "6c", 0, 0, 0.3753], ["V", "3a", 0, 0, 0], ["V", "9d", 0.5, 0, 0.5], ["O", "6c", 0, 0, 0.2394], ["O", "18h", 0.1523, 0.8477, 0.0872]], "relaxed_in": "r²SCAN+U (U = 1 eV on V)", "starting_structure": "a measured one from the Crystallography Open Database"}, "values": {"unscreened_plasma_energy_of_free_electrons_eV": null, "lowest_plasmon_eV": null, "interband_onset_eV": null, "reflectance_percent": {"450 nm": 13, "550 nm": 8, "633 nm": 4, "650 nm": 6}, "permittivity_at_633_nm": {"ε1": 1.7, "ε2": 0.88}, "dip_in_reflectance": {"wavelength_nm": 620, "reflectance_percent": 4}, "interband_ε2": {"0.5 eV": 20, "0.75 eV": 7.9, "1 eV": 5.5, "1.25 eV": 5.3, "1.5 eV": 3.6, "2 eV": 0.66, "3 eV": 0.15, "5 eV": 3.5}, "colour_CIELAB": {"L*": 33, "a*": -4, "b*": -17, "C*": 18}, "sunlight_absorbed_by_an_opaque_piece_percent": 81, "daylight_through_a_10_nm_film_percent": 97, "absorption_of_a_small_sphere_in_water_um2_per_um3": {"400 to 700 nm": 2.2, "700 to 1350 nm": 14}, "mean_interband_ε2_from_800_to_2500_nm": 7.1}, "ground_state": {"method": "r²SCAN+U", "program": "dft", "energy_above_hull_meV_per_atom": 25, "magnetic_order": "ferromagnetic"}, "notes_on_the_results": {"notes": ["In this method it is a semimetal, whose few free carriers depend on how the Fermi level is smeared. Their plasma energy comes out about 0.5 eV (0.5 across c and 0.6 along c), which is too rough to count as a value, and the plasmon gets none either.", "Up to 8 eV, the mean ε₂ of the transitions between bands has local peaks of 4.3 at 4.8 eV and 11 at 7.2 eV. It is already over 1 at 0.3 eV, the lowest energy that is looked at, so no onset is given. But it falls under 1 higher up. Counting only energies below 5 eV, it stays there longest from 1.94 eV, and that stretch ends at 3.46 eV.", "Between 0.5 and 5 eV, a small sphere of it in water absorbs with its most prominent peak at 4.88 eV, where its cross-section for each volume is 28 μm² per μm³ and ε is 3.5 + 3.6i for the polarisation that absorbs most. The sphere's plasmon needs ε₁ near −3.5 and a small ε₂.", "From 0.70 eV to 1.30 eV, ε₁ is negative for one polarisation and positive for another. But to count as hyperbolic it has to be larger in size than ε₂ in both, and no such range is 0.05 eV wide. Within that stretch it comes nearest at 0.84 eV, where ε is 2.6 + 5.1i across c and −4.0 + 8.8i along c.", "The remaining notes are on the crystal's structure and ground state.", "The crystal's structure is within 0.1 Å of space group Fd-3m.", "The crystal's relaxation began in space group Fd-3m with 14 atoms in the primitive cell, and didn't keep that symmetry.", "The V ions lie on a symmetry axis and, by a rough count from the net moment, may have their d level partly filled, and no run started from a Jahn–Teller distortion that alternates from ion to ion. So r²SCAN+U could have missed a gap that needs such a distortion, or an order of the orbitals or charges.", "The crystal comes out as a metal with its U, which suits insulators: a U favours moments, and an order of charges or orbitals that would open a gap can be missed."]}, "run_times": {"this_property": ["r²SCAN+U single point with independent-particle optics (14 atoms, 9×9×9 k-mesh, 68 empty bands, spin-polarised): 17 min on 16 vCPUs (AMD EPYC)."]}}